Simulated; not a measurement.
{"formula": "Rb7Fe2O8", "space_group": "P2_1/c", "property": "orbital make-up of the electronic states", "method": {"name": "r²SCAN+U (U = 2.5 eV on Fe), with Löwdin's projections of the states", "program": "our DFT code", "known_error": "In our tests on eleven compounds of Cr to Ni, VASP's U, which acts on other orbitals than our DFT code's, gave the d states 1 to 9 points more of the valence edge, in one made the lowest empty state another band's, and moved the d states' centre up by up to 0.4 eV and the anion's p down by up to 0.6 in the five where those were compared, while another choice of orbitals often changes a share by 10 to 60% of itself."}, "notes": ["Our DFT code projects the states on free atoms' orbitals, made orthogonal by Löwdin's method, and our own script averages over energy, so counts and shares are approximate.", "A shell's centre is the mean energy of the middle 80% of its filled states, over all its element's atoms, and its marks are the means around their 10% and 90% points. Its count includes its share of the bonds, so a formally empty shell has one too.", "What a shell has below the lowest energy that is counted, as in the 2s bands of N, O and F, is left out, so its count can be short.", "Energies are from the valence-band top, and states are counted down to −12 eV, or −17 for Rb 4p. A shell may have gaps between its marks, so its centre is a mean and needn't be a level. Weight in a distant band can pull a mark far out, and the centre too.", "The U lowers the filled states of the shell that it acts on and raises the empty ones, so these figures depend on its size.", "The shares of the highest filled and the lowest empty state are means over any states that are degenerate with them. Those within 0.3 eV can differ, since a flatter band nearby can outweigh that state.", "The rest of the states lies in shells that aren't named, such as most elements' outer s, or in no orbital, as between the atoms. Most metals' empty p shells aren't projected on, so their neighbours' counts and shares take in part of that weight.", "These states are calculated without spin–orbit coupling, which would split Rb 4p.", "The remaining notes are on the crystal's structure and ground state.", "In our tests on oxides, the gap in r²SCAN with a U missed measured ones by 0.5 eV on average, and was about as often too wide as too narrow.", "r²SCAN+U can choose the wrong magnetic order, or give one to a crystal that really has none."], "caution": "The crystal's structure or ground state is in some doubt; see the notes after the results.", "values": {"filled_shells": {"Rb 4p": {"electrons_per_atom": 5.9, "centre_eV": -10.92, "lower_mark_eV": -11.5, "upper_mark_eV": -10.4}, "Fe 3d": {"electrons_per_atom": 5.8, "centre_eV": -5.2, "lower_mark_eV": -7.0, "upper_mark_eV": -1.7}, "O 2p": {"electrons_per_atom": 5.1, "centre_eV": -2.55, "lower_mark_eV": -4.9, "upper_mark_eV": -0.8}}, "shares_within_0.3_eV_of_the_valence_band_top_percent": {"O 2p": 75, "Fe 3d": 19, "the rest": 6}, "shares_within_0.3_eV_of_the_conduction_band_bottom_percent": {"O 2p": 61, "Fe 3d": 33, "the rest": 6}, "shares_of_the_highest_filled_state_percent": {"O 2p": 78, "Fe 3d": 19, "the rest": 4}, "shares_of_the_lowest_empty_state_percent": {"O 2p": 59, "Fe 3d": 33, "the rest": 9}, "other_spins_edge_below_the_valence_band_top_eV": 0.71, "other_spins_edge_above_the_conduction_band_bottom_eV": 1.42, "top_and_bottom_have_opposite_spins": false}, "structure": {"cell": {"a": 6.474, "b": 10.442, "c": 20.511, "beta": 93.83}, "sites": [["Rb", "4e", 0.0861, 0.0359, 0.1414], ["Rb", "4e", 0.1022, 0.6705, 0.8001], ["Rb", "4e", 0.21, 0.0531, 0.4506], ["Rb", "4e", 0.291, 0.7053, 0.1435], ["Rb", "4e", 0.2899, 0.1164, 0.9657], ["Rb", "4e", 0.3858, 0.493, 0.2829], ["Rb", "4e", 0.397, 0.1658, 0.6199], ["Fe", "4e", 0.2159, 0.1612, 0.2973], ["Fe", "4e", 0.2219, 0.7173, 0.4752], ["O", "4e", 0.0135, 0.2158, 0.5535], ["O", "4e", 0.0252, 0.581, 0.2249], ["O", "4e", 0.1324, 0.2024, 0.8425], ["O", "4e", 0.2292, 0.6113, 0.5393], ["O", "4e", 0.2962, 0.6448, 0.4054], ["O", "4e", 0.3771, 0.2302, 0.2386], ["O", "4e", 0.3741, 0.0311, 0.3299], ["O", "4e", 0.4029, 0.6728, 0.0051]], "relaxed_in": "r²SCAN+U (U = 2.5 eV on Fe)", "starting_structure": "a calculated one from the Materials Project"}, "ground_state": {"method": "r²SCAN+U", "program": "our DFT code", "energy_above_hull_meV_per_atom": 0, "magnetic_order": "ferromagnetic"}, "notes_on_the_results": {"notes": ["The highest energy at which Rb 4p holds most of the states is −10.23 eV, and the next band begins 2.85 eV above that.", "The remaining notes are on the crystal's structure and ground state.", "The electrons with a U may settle in several states, and this is the lowest that a search found in this cell."]}, "run_times": {"this_property": ["Our DFT code, r²SCAN+U single point with density of states (68 atoms, 45 k-points, 162-point k-mesh for the density of states, spin-polarised): 19 min on 16 vCPUs (AMD EPYC)."]}}